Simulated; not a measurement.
{"series": "A free film of polar orthorhombic (Pca2₁) ZrO2 with (110) faces, 8 layers of cations thick, bare", "what_changes": "the strain", "about": "These values are gathered from the members' own records, and the series may have further members that aren't given here. A pair of members is compared in the methods that have both. The methods disagree on it if two put it in opposite orders, each by more than any stated margin, and it's otherwise too close to tell if one is within that margin. Signs are counted likewise. A percentage is null where the mean size is within the margin. Agreement between methods doesn't show that they're right.", "quantities": [{"quantity": "the mean surface energy of its two faces, in J/m²", "methods_and_checks": ["Single points, in VASP unless another code is named, on r²SCAN+rVV10 structures that the learned potential PET-MAD searched, at 0 K with static nuclei. One-shot HSE06 is HSE06's energy and levels on r²SCAN+rVV10's orbitals, without self-consistency. r²SCAN+rVV10's bare surface energies, as means over Wulff shapes, against 17 measured on oxides, nearly all by calorimetry on powders: 28% off on average (our mark is 25%), and 7 are too large in size; the changes between them are 79% off (mark 50%), and 37 of 49 go the right way. This missed our marks. The measurements disagree too: monoclinic ZrO2 has 3.45 J/m² by its heat of solution (Radha et al., 2009), and 1.93 by that of adsorbing water (Drazin and Castro, 2015). r²SCAN+rVV10's shifts of the outer atoms, against 18 from diffraction on TiO2, Al2O3, MgO and ZnO: 64% off on average (our mark is 40%), and 12 are too large in size; 16 of 18 have the right sign. This missed our marks. A search with twice the effort, from another seed, found a lower form, by over 0.02 J/m², in 0 of 40 bare films that keep their phase. The largest gain was 0.00 J/m², or 0% of their mean surface energy. The records give the forms so found, but a film with no such start may have missed as much."], "members": [{"member": "at -3% biaxial strain", "note": "A film that we count as having left this phase is 0.06 J/m² lower in r²SCAN+rVV10. It lies on another cut of the crystal than the one that breaks the fewest bonds, on which it ended higher or left its phase. Like films may lie on either cut, and a difference between them can be mainly due to that.", "r²SCAN+rVV10": 1.931, "r²SCAN": 1.673, "PBEsol": 1.6, "LDA": 1.883, "one-shot HSE06": 1.58, "HSE06": 1.578}, {"member": "at -1.5% biaxial strain", "r²SCAN+rVV10": 1.969, "r²SCAN": 1.73, "PBEsol": 1.598, "LDA": 1.799, "one-shot HSE06": 1.602, "HSE06": 1.599}, {"member": "at its crystal's own lattice", "r²SCAN+rVV10": 1.885, "r²SCAN": 1.654, "PBEsol": 1.527, "LDA": 1.723, "one-shot HSE06": 1.532, "HSE06": 1.53}, {"member": "at +1.5% biaxial strain", "r²SCAN+rVV10": 1.806, "r²SCAN": 1.583, "PBEsol": 1.458, "LDA": 1.646, "one-shot HSE06": 1.463, "HSE06": 1.461}, {"member": "at +3% biaxial strain", "r²SCAN+rVV10": 1.73, "r²SCAN": 1.512, "PBEsol": 1.395, "LDA": 1.582, "one-shot HSE06": 1.394, "HSE06": 1.393}, {"member": "with its lattice free", "r²SCAN+rVV10": 1.869, "r²SCAN": 1.634, "PBEsol": 1.515, "LDA": 1.721, "one-shot HSE06": 1.516, "HSE06": 1.514}], "agreement": {"margin": 0.02, "all methods": {"on_each_member's_sign": {"agree": 6, "disagree": 0}, "on_each_pair's_order": {"agree": 12, "disagree": 1, "too_close_to_tell": 2}}, "r²SCAN against r²SCAN+rVV10": {"on_each_member's_sign": {"agree": 6, "disagree": 0}, "on_each_pair's_order": {"agree": 13, "disagree": 0, "too_close_to_tell": 2}, "mean_difference": -0.234, "mean_absolute_difference_as_percent_of_the_mean_size": 12.5, "mean_absolute_difference_in_changes_between_members_as_percent_of_their_mean_size": 15.9}, "PBEsol against r²SCAN+rVV10": {"on_each_member's_sign": {"agree": 6, "disagree": 0}, "on_each_pair's_order": {"agree": 13, "disagree": 0, "too_close_to_tell": 2}, "mean_difference": -0.35, "mean_absolute_difference_as_percent_of_the_mean_size": 18.7, "mean_absolute_difference_in_changes_between_members_as_percent_of_their_mean_size": 17.3}, "LDA against r²SCAN+rVV10": {"on_each_member's_sign": {"agree": 6, "disagree": 0}, "on_each_pair's_order": {"agree": 13, "disagree": 1, "too_close_to_tell": 1}, "mean_difference": -0.139, "mean_absolute_difference_as_percent_of_the_mean_size": 7.5, "mean_absolute_difference_in_changes_between_members_as_percent_of_their_mean_size": 41.9}, "one-shot HSE06 against r²SCAN+rVV10": {"on_each_member's_sign": {"agree": 6, "disagree": 0}, "on_each_pair's_order": {"agree": 14, "disagree": 0, "too_close_to_tell": 1}, "mean_difference": -0.35, "mean_absolute_difference_as_percent_of_the_mean_size": 18.8, "mean_absolute_difference_in_changes_between_members_as_percent_of_their_mean_size": 11.8}, "HSE06 against r²SCAN+rVV10": {"on_each_member's_sign": {"agree": 6, "disagree": 0}, "on_each_pair's_order": {"agree": 14, "disagree": 0, "too_close_to_tell": 1}, "mean_difference": -0.353, "mean_absolute_difference_as_percent_of_the_mean_size": 18.9, "mean_absolute_difference_in_changes_between_members_as_percent_of_their_mean_size": 12.4}}}, {"quantity": "the film's energy over the compound's usual crystal, in meV per cation", "methods_and_checks": ["Single points, in VASP unless another code is named, on r²SCAN+rVV10 structures that the learned potential PET-MAD searched, at 0 K with static nuclei. One-shot HSE06 is HSE06's energy and levels on r²SCAN+rVV10's orbitals, without self-consistency. r²SCAN+rVV10's bare surface energies, as means over Wulff shapes, against 17 measured on oxides, nearly all by calorimetry on powders: 28% off on average (our mark is 25%), and 7 are too large in size; the changes between them are 79% off (mark 50%), and 37 of 49 go the right way. This missed our marks. The measurements disagree too: monoclinic ZrO2 has 3.45 J/m² by its heat of solution (Radha et al., 2009), and 1.93 by that of adsorbing water (Drazin and Castro, 2015). r²SCAN+rVV10's shifts of the outer atoms, against 18 from diffraction on TiO2, Al2O3, MgO and ZnO: 64% off on average (our mark is 40%), and 12 are too large in size; 16 of 18 have the right sign. This missed our marks. A search with twice the effort, from another seed, found a lower form, by over 0.02 J/m², in 0 of 40 bare films that keep their phase. The largest gain was 0.00 J/m², or 0% of their mean surface energy. The records give the forms so found, but a film with no such start may have missed as much."], "members": [{"member": "at -3% biaxial strain", "note": "A film that we count as having left this phase is 0.06 J/m² lower in r²SCAN+rVV10. It lies on another cut of the crystal than the one that breaks the fewest bonds, on which it ended higher or left its phase. Like films may lie on either cut, and a difference between them can be mainly due to that.", "r²SCAN+rVV10": 644.6, "r²SCAN": 603.1, "PBEsol": 555.1, "LDA": 583.1, "one-shot HSE06": 574.9, "HSE06": 574.8}, {"member": "at -1.5% biaxial strain", "r²SCAN+rVV10": 609.3, "r²SCAN": 563.8, "PBEsol": 515.0, "LDA": 540.2, "one-shot HSE06": 531.8, "HSE06": 531.4}, {"member": "at its crystal's own lattice", "r²SCAN+rVV10": 581.4, "r²SCAN": 529.5, "PBEsol": 495.0, "LDA": 539.6, "one-shot HSE06": 506.5, "HSE06": 506.2}, {"member": "at +1.5% biaxial strain", "r²SCAN+rVV10": 593.2, "r²SCAN": 535.2, "PBEsol": 512.4, "LDA": 575.7, "one-shot HSE06": 520.4, "HSE06": 520.0}, {"member": "at +3% biaxial strain", "r²SCAN+rVV10": 639.6, "r²SCAN": 574.5, "PBEsol": 563.3, "LDA": 647.6, "one-shot HSE06": 566.9, "HSE06": 566.5}, {"member": "with its lattice free", "r²SCAN+rVV10": 576.7, "r²SCAN": 523.7, "PBEsol": 491.5, "LDA": 539.1, "one-shot HSE06": 501.9, "HSE06": 501.6}], "agreement": {"margin": 3.0, "all methods": {"on_each_member's_sign": {"agree": 6, "disagree": 0}, "on_each_pair's_order": {"agree": 10, "disagree": 2, "too_close_to_tell": 3}}, "r²SCAN against r²SCAN+rVV10": {"on_each_member's_sign": {"agree": 6, "disagree": 0}, "on_each_pair's_order": {"agree": 15, "disagree": 0}, "mean_difference": -52.5, "mean_absolute_difference_as_percent_of_the_mean_size": 8.6, "mean_absolute_difference_in_changes_between_members_as_percent_of_their_mean_size": 29.5}, "PBEsol against r²SCAN+rVV10": {"on_each_member's_sign": {"agree": 6, "disagree": 0}, "on_each_pair's_order": {"agree": 13, "disagree": 1, "too_close_to_tell": 1}, "mean_difference": -85.4, "mean_absolute_difference_as_percent_of_the_mean_size": 14.1, "mean_absolute_difference_in_changes_between_members_as_percent_of_their_mean_size": 22.1}, "LDA against r²SCAN+rVV10": {"on_each_member's_sign": {"agree": 6, "disagree": 0}, "on_each_pair's_order": {"agree": 10, "disagree": 2, "too_close_to_tell": 3}, "mean_difference": -36.6, "mean_absolute_difference_as_percent_of_the_mean_size": 6.5, "mean_absolute_difference_in_changes_between_members_as_percent_of_their_mean_size": 98.4}, "one-shot HSE06 against r²SCAN+rVV10": {"on_each_member's_sign": {"agree": 6, "disagree": 0}, "on_each_pair's_order": {"agree": 15, "disagree": 0}, "mean_difference": -73.7, "mean_absolute_difference_as_percent_of_the_mean_size": 12.1, "mean_absolute_difference_in_changes_between_members_as_percent_of_their_mean_size": 9.0}, "HSE06 against r²SCAN+rVV10": {"on_each_member's_sign": {"agree": 6, "disagree": 0}, "on_each_pair's_order": {"agree": 15, "disagree": 0}, "mean_difference": -74.1, "mean_absolute_difference_as_percent_of_the_mean_size": 12.2, "mean_absolute_difference_in_changes_between_members_as_percent_of_their_mean_size": 9.2}}}, {"quantity": "the film's gap, in eV", "methods_and_checks": ["Single points, in VASP unless another code is named, on r²SCAN+rVV10 structures that the learned potential PET-MAD searched, at 0 K with static nuclei. One-shot HSE06 is HSE06's energy and levels on r²SCAN+rVV10's orbitals, without self-consistency. The crystals' ionisation energies in HSE06, one-shot or self-consistent, against 9 from photoemission on oxides and GaN: 7% off on average (our mark is 10%), and 3 are too large in size; the changes between them are 71% off (mark 50%), and 24 of 27 go the right way. This missed our marks. A search with twice the effort, from another seed, found a lower form, by over 0.02 J/m², in 0 of 40 bare films that keep their phase. The largest gain was 0.00 J/m², or 0% of their mean surface energy. The records give the forms so found, but a film with no such start may have missed as much. One-shot gaps are wider than self-consistent ones by 10% in TiO2, 32% in CeO2, and within 5% of them in our other compounds that had both."], "members": [{"member": "at -3% biaxial strain", "note": "A film that we count as having left this phase is 0.06 J/m² lower in r²SCAN+rVV10. It lies on another cut of the crystal than the one that breaks the fewest bonds, on which it ended higher or left its phase. Like films may lie on either cut, and a difference between them can be mainly due to that.", "r²SCAN+rVV10": 3.68, "one-shot HSE06": 4.91, "HSE06": 4.8}, {"member": "at -1.5% biaxial strain", "r²SCAN+rVV10": 3.89, "one-shot HSE06": 5.08, "HSE06": 4.97}, {"member": "at its crystal's own lattice", "r²SCAN+rVV10": 3.98, "one-shot HSE06": 5.18, "HSE06": 5.07}, {"member": "at +1.5% biaxial strain", "r²SCAN+rVV10": 4.07, "one-shot HSE06": 5.26, "HSE06": 5.15}, {"member": "at +3% biaxial strain", "r²SCAN+rVV10": 4.15, "one-shot HSE06": 5.35, "HSE06": 5.23}, {"member": "with its lattice free", "r²SCAN+rVV10": 4.04, "one-shot HSE06": 5.23, "HSE06": 5.12}], "agreement": {"margin": 0.05, "all methods": {"on_each_member's_sign": {"agree": 6, "disagree": 0}, "on_each_pair's_order": {"agree": 13, "disagree": 0, "too_close_to_tell": 2}}, "one-shot HSE06 against r²SCAN+rVV10": {"on_each_member's_sign": {"agree": 6, "disagree": 0}, "on_each_pair's_order": {"agree": 13, "disagree": 0, "too_close_to_tell": 2}, "mean_difference": 1.2, "mean_absolute_difference_as_percent_of_the_mean_size": 30.2, "mean_absolute_difference_in_changes_between_members_as_percent_of_their_mean_size": 8.1}, "HSE06 against r²SCAN+rVV10": {"on_each_member's_sign": {"agree": 6, "disagree": 0}, "on_each_pair's_order": {"agree": 13, "disagree": 0, "too_close_to_tell": 2}, "mean_difference": 1.09, "mean_absolute_difference_as_percent_of_the_mean_size": 27.4, "mean_absolute_difference_in_changes_between_members_as_percent_of_their_mean_size": 7.8}}}, {"quantity": "the crystal's ionisation energy through the film's faces, as their mean, in eV", "methods_and_checks": ["Single points, in VASP unless another code is named, on r²SCAN+rVV10 structures that the learned potential PET-MAD searched, at 0 K with static nuclei. One-shot HSE06 is HSE06's energy and levels on r²SCAN+rVV10's orbitals, without self-consistency. The crystals' ionisation energies in HSE06, one-shot or self-consistent, against 9 from photoemission on oxides and GaN: 7% off on average (our mark is 10%), and 3 are too large in size; the changes between them are 71% off (mark 50%), and 24 of 27 go the right way. This missed our marks. A search with twice the effort, from another seed, found a lower form, by over 0.02 J/m², in 0 of 40 bare films that keep their phase. The largest gain was 0.00 J/m², or 0% of their mean surface energy. The records give the forms so found, but a film with no such start may have missed as much. One-shot gaps are wider than self-consistent ones by 10% in TiO2, 32% in CeO2, and within 5% of them in our other compounds that had both."], "members": [{"member": "at -3% biaxial strain", "note": "A film that we count as having left this phase is 0.06 J/m² lower in r²SCAN+rVV10. It lies on another cut of the crystal than the one that breaks the fewest bonds, on which it ended higher or left its phase. Like films may lie on either cut, and a difference between them can be mainly due to that.", "r²SCAN+rVV10": 6.43, "one-shot HSE06": 7.18, "HSE06": 7.11}, {"member": "at -1.5% biaxial strain", "r²SCAN+rVV10": 6.1, "one-shot HSE06": 6.85, "HSE06": 6.77}, {"member": "at its crystal's own lattice", "r²SCAN+rVV10": 6.11, "one-shot HSE06": 6.85, "HSE06": 6.78}, {"member": "at +1.5% biaxial strain", "r²SCAN+rVV10": 6.11, "one-shot HSE06": 6.85, "HSE06": 6.77}, {"member": "at +3% biaxial strain", "r²SCAN+rVV10": 6.13, "one-shot HSE06": 6.87, "HSE06": 6.8}, {"member": "with its lattice free", "r²SCAN+rVV10": 6.17, "one-shot HSE06": 6.92, "HSE06": 6.85}], "agreement": {"margin": 0.05, "all methods": {"on_each_member's_sign": {"agree": 6, "disagree": 0}, "on_each_pair's_order": {"agree": 8, "disagree": 0, "too_close_to_tell": 7}}, "one-shot HSE06 against r²SCAN+rVV10": {"on_each_member's_sign": {"agree": 6, "disagree": 0}, "on_each_pair's_order": {"agree": 8, "disagree": 0, "too_close_to_tell": 7}, "mean_difference": 0.745, "mean_absolute_difference_as_percent_of_the_mean_size": 12.1, "mean_absolute_difference_in_changes_between_members_as_percent_of_their_mean_size": 4.9}, "HSE06 against r²SCAN+rVV10": {"on_each_member's_sign": {"agree": 6, "disagree": 0}, "on_each_pair's_order": {"agree": 8, "disagree": 0, "too_close_to_tell": 7}, "mean_difference": 0.672, "mean_absolute_difference_as_percent_of_the_mean_size": 10.9, "mean_absolute_difference_in_changes_between_members_as_percent_of_their_mean_size": 7.0}}}, {"quantity": "the mean surface stress, in N/m", "methods_and_checks": ["Single points, in VASP unless another code is named, on r²SCAN+rVV10 structures that the learned potential PET-MAD searched, at 0 K with static nuclei. One-shot HSE06 is HSE06's energy and levels on r²SCAN+rVV10's orbitals, without self-consistency. It hasn't been checked against measurements. A search with twice the effort, from another seed, found a lower form, by over 0.02 J/m², in 0 of 40 bare films that keep their phase. The largest gain was 0.00 J/m², or 0% of their mean surface energy. The records give the forms so found, but a film with no such start may have missed as much."], "members": [{"member": "at -3% biaxial strain", "note": "A film that we count as having left this phase is 0.06 J/m² lower in r²SCAN+rVV10. It lies on another cut of the crystal than the one that breaks the fewest bonds, on which it ended higher or left its phase. Like films may lie on either cut, and a difference between them can be mainly due to that.", "r²SCAN+rVV10": 4.29}, {"member": "at -1.5% biaxial strain", "r²SCAN+rVV10": -0.87}, {"member": "at its crystal's own lattice", "r²SCAN+rVV10": -0.77}, {"member": "at +1.5% biaxial strain", "r²SCAN+rVV10": -0.84}, {"member": "at +3% biaxial strain", "r²SCAN+rVV10": -0.82}]}, {"quantity": "the polar shift in the film's middle, as a percentage of the crystal's", "methods_and_checks": ["Single points, in VASP unless another code is named, on r²SCAN+rVV10 structures that the learned potential PET-MAD searched, at 0 K with static nuclei. One-shot HSE06 is HSE06's energy and levels on r²SCAN+rVV10's orbitals, without self-consistency. It hasn't been checked against measurements. A search with twice the effort, from another seed, found a lower form, by over 0.02 J/m², in 0 of 40 bare films that keep their phase. The largest gain was 0.00 J/m², or 0% of their mean surface energy. The records give the forms so found, but a film with no such start may have missed as much."], "members": [{"member": "at -3% biaxial strain", "note": "A film that we count as having left this phase is 0.06 J/m² lower in r²SCAN+rVV10. It lies on another cut of the crystal than the one that breaks the fewest bonds, on which it ended higher or left its phase. Like films may lie on either cut, and a difference between them can be mainly due to that.", "r²SCAN+rVV10": 102.0}, {"member": "at -1.5% biaxial strain", "r²SCAN+rVV10": 95.0}, {"member": "at its crystal's own lattice", "r²SCAN+rVV10": 98.0}, {"member": "at +1.5% biaxial strain", "r²SCAN+rVV10": 101.0}, {"member": "at +3% biaxial strain", "r²SCAN+rVV10": 103.0}, {"member": "with its lattice free", "r²SCAN+rVV10": 96.0}]}]}